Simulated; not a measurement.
{"formula": "PbCu2O2", "space_group": "C2/c", "property": "relaxed structure and ground state", "method": {"name": "vdW-DF3-opt2", "program": "VASP 6.6.1", "in_general": "The crystal is relaxed with density functional theory in VASP, a plane-wave PAW code, using vdW-DF3-opt2, a nonlocal van der Waals functional, with spin. DFT starts from a learned potential's guess (PET-MAD or PET-OMat) where that lies near the starting structure, and from the starting structure too where the guess goes far. A few collinear magnetic orders are tried wherever a moment survives, and the relaxation keeps the starting symmetry unless such an order lowers it. All this is at 0 K, for perfectly ordered crystals, without zero-point energy, spin–orbit coupling or a Hubbard U. VASP gives the energies, forces and stresses, and our own optimiser moves the atoms and the cell, with the stress corrected for the finite cutoff.", "caveats": ["Spin–orbit coupling, which is left out, may narrow or close this gap. In our tests on 186 insulators with lead, pooled over methods from PBE and r²SCAN to hybrids and G₀W₀, it took 0.3 eV off the gap in the median, and up to 1.4."]}, "structure": {"cell": {"a": 8.158, "b": 8.32, "c": 6.077, "beta": 132.73}, "sites": [["Pb", "4e", 0, 0.38, 0.25], ["Cu", "4a", 0, 0, 0], ["Cu", "4c", 0.25, 0.25, 0], ["O", "8f", 0.1743, 0.1801, 0.2102]], "relaxed_in": "vdW-DF3-opt2", "starting_structure": "a measured one from the Crystallography Open Database", "before_relaxation": {"space_group": "C2/c", "cell": {"a": 8.222, "b": 8.289, "c": 6.015, "beta": 132.62}, "sites": [["Pb", "4e", 0, 0.3725, 0.25], ["Cu", "4a", 0, 0, 0], ["Cu", "4c", 0.25, 0.25, 0], ["O", "8f", 0.1708, 0.1833, 0.2101]]}}, "values": {"volume_Å3_per_atom": 15.15, "density_g_per_cm3": 8.03, "formation_energy_eV_per_atom": -0.799, "band_gap_eV": 0.6, "least_direct_gap_eV": 0.81, "magnetic_order": "none"}, "measured": ["Measured at an unlisted temperature: a = 8.222 Å, b = 8.289 Å, c = 6.015 Å and β = 132.62° (Szillat and Teske, Zeitschrift für anorganische und allgemeine Chemie 620, 1307, 1994; COD 1535315). The relaxed volume is 0.4% larger. In the measured cell, the relaxed fractional coordinates put every atom within 0.07 Å of its measured place."], "notes_on_the_results": {"notes": ["Relaxed PbCu₂O₂: space group C2/c, 10 atoms in the primitive cell, 15.15 Å³ per atom, 8.03 g/cm³", "Neighbours: Pb has 4 O (2 at 2.30 and 2 at 2.50 Å) [PbO₄, all to one side, with angles of 79, 84, 88 and 157°]. Cu1 has 2 O at 1.85 Å (180° apart) and 2 Cu at 2.91 Å. Cu2 has 2 O at 1.85 Å (180° apart) and 2 Cu at 2.91 Å. O has 2 Cu at 1.85 Å (104° apart) and 2 Pb at 2.30 and 2.50 Å. The shortest Pb–Cu distance is 3.40 Å and Pb–Pb 3.64 Å.", "Formation energy: −0.799 eV per atom, from fcc Pb (space group Fm-3m), fcc Cu (space group Fm-3m) and O₂ molecules.", "Magnetism: no moments survive from a start with parallel spins.", "Band gap (vdW-DF3-opt2): 0.60 eV, indirect, from a point near k = (0.29, 0.02, −0.44) to the zone-boundary point k = (0, 1, 0). The least direct gap is 0.81 eV, at the zone-boundary point k = (0, 1, 0). Spin–orbit coupling, which is left out, may narrow or close this gap. In our tests on 186 insulators with lead, pooled over methods from PBE and r²SCAN to hybrids and G₀W₀, it took 0.3 eV off the gap in the median, and up to 1.4. Here k is in the reciprocal axes of the conventional cell."]}, "run_times": {"this_calculation": ["VASP, vdW-DF3-opt2 single point, 3 runs (10 atoms): from 57 s (32 k-points, spin-polarised, light settings) to 1.8 min (128 k-points) on 16 vCPUs, summing to 4.6 min.", "The learned potential PET-OMat, finite-difference Hessian to precondition DFT's relaxation (10 atoms): 9 s on 4 vCPUs (Intel Xeon).", "VASP, vdW-DF3-opt2 relaxation (10 atoms, 4×4×4 k-mesh, 4 steps): 4.0 min on 16 vCPUs (AMD EPYC).", "VASP, vdW-DF3-opt2 single point with band energies (10 atoms, 5×5×5 k-mesh, bands at 309 k-points): 5.6 min on 16 vCPUs (AMD EPYC).", "Together these used 3.8 vCPU-hours."]}}